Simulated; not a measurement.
{"formula": "Sc4CoIr2Zn", "space_group": "R-3m", "property": "magnetic moments under pressure", "method": {"name": "r²SCAN, from cells of slightly less and more volume with the shape and atoms relaxed, at 0 K", "program": "dft", "known_error": "In our tests of r²SCAN on three strongly magnetic metals, the net moment's fall with pressure was within 12% of the measured one in two of them, but three times too small in YFe₂, and in 29 crystals whose d ln m/d ln V was 1 or more, another meta-GGA found no magnetic order in half, and typically differed by a factor of two in the rest."}, "notes": ["The values leave out spin–orbit coupling.", "The remaining notes are on the crystal's structure and ground state.", "r²SCAN puts the magnetic metals Cr, Fe and Co too low in energy beside many of their compounds, so one that has been made can seem unstable, most of all where that element is among its competing phases.", "r²SCAN can give a metal moments that are too large, or that the real one lacks, and can choose the wrong order."], "structure": {"cell": {"a": 4.559, "c": 22.362}, "sites": [["Sc", "6c", 0, 0, 0.1221], ["Sc", "6c", 0, 0, 0.3726], ["Co", "3a", 0, 0, 0], ["Ir", "6c", 0, 0, 0.2493], ["Zn", "3b", 0, 0, 0.5]], "relaxed_in": "r²SCAN", "starting_structure": "a calculated one from the Alexandria database"}, "values": {"log_moment_slope_with_log_volume": 1.71, "hydrostatic_bulk_modulus_GPa": 130}, "ground_state": {"method": "r²SCAN", "program": "dft", "energy_above_hull_meV_per_atom": 8, "magnetic_order": "antiferromagnetic"}, "notes_on_the_results": {"notes": ["With 2% less and more volume (steps of 0.02 in ln V), and the shape and atoms relaxed, in the same magnetic order, the pressure changes by +2.71 and −2.50 GPa, which is a bulk modulus of 130 GPa. Each 1% of volume changes a by 0.33% and c by 0.33%.", "The integral of the spin density's size, which is 0.35 μB per atom, changes by −3.50% when squeezed and by +3.33% when stretched, so d ln m/d ln V is 1.71."]}, "run_times": {"this_property": ["r²SCAN relaxation in a fixed cell, 5 runs (16 atoms, 432 k-points, spin-polarised): from 32 s (1 step) to 83 s (3 steps) on 16 vCPUs (Intel Xeon), summing to 4.7 min."]}}